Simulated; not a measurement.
{"formula": "MoTe2", "space_group": "P6_3/mmc", "property": "a dopant's or impurity's charge states, levels and formation energy", "of": {"defect": "As on Te's site"}, "series": ["Guests on Te's site in MoTe2 (P6_3/mmc)", "As on Te's site in different crystals"], "results": {"r²SCAN+rVV10": {"method": {"name": "r²SCAN+rVV10 supercell at one k-point, searched from several starting structures in PBEsol, corrected for its size, and set against HSE06's band edges, with the energies of the states that are stable or nearly so from a larger supercell of 114 atoms at four k-points", "program": "VASP 6.6.1 for the supercells and the alignment of the band edges, and our DFT code for the host's permittivities, gap in HSE06 and competing phases, with our own scripts for the search, the relaxations and the size correction", "known_error": "As it's run here, 23 levels of single acceptors were 0.20 eV from measured ones on average, or 48% of their mean depth, and mostly too deep. It gave no value for 1 more, which may be the harder ones. The tests of the method as it's run here weren't blind: the calculation, and our rules for which values count, were refined after results on those cases had been seen, though nothing was fitted to them. With earlier builds and no larger supercell, a blind test missed our pass mark on 15 acceptors, whose depths were 0.20 eV from measured ones on average (75% of the mean depth), and mostly too large. Formation energies were checked only for 8 interstitial 3d metals in Si, and were 0.43 eV (16%) from measured ones on average, and mostly too low.", "formation_energies": "They are VASP's, all raised by 0.02 eV, which is our DFT code's difference from it on single points at a charge of −1, each with its own elements. That is because VASP's PAW files here are lighter."}, "values": {"host_band_gap_in_HSE06_eV": 1.19, "stable_charges": [0, -1], "transition_levels": [{"charges": "0/-1", "above_valence_band_eV": 0.11, "below_conduction_band_eV": 1.08, "kind": "probably a shallow acceptor"}], "formation_energy_with_fermi_level_at_valence_band_top_eV": {"0": 1.04, "-1": 1.16}, "formation_energy_with_fermi_level_in_mid_gap_eV": 0.56, "growth_for_these_energies": {"favours_the_defect": "most", "chemical_potentials_from_elements_at_0_K_eV": {"As": -0.19, "Te": -0.2}, "in_equilibrium_with": ["solid MoAs₂ from the Materials Project"]}, "unpaired_electrons": {"0": 1, "-1": 0}}, "bader_charges": {"method": "Bader's partition of r²SCAN+rVV10's density in our DFT code, on VASP's structures and spins, in units of e. They are usually much smaller than formal charges.", "by_the_cell's_charge": {"0": {"guest": -0.49, "atom_that_it_replaces": -0.34, "nearest_neighbours": [{"element": "Mo", "count": 3, "mean_charge": 0.7, "in_the_perfect_crystal": 0.68}]}, "−1": {"guest": -0.53, "atom_that_it_replaces": -0.34, "nearest_neighbours": [{"element": "Mo", "count": 3, "mean_charge": 0.69, "in_the_perfect_crystal": 0.68}]}}}, "second_code": {"method": "Our DFT code repeated the stable states in r²SCAN+rVV10 as single points on VASP's structures and spins, with its own PAW files and its own energies of the elements. It then searched each for a lower electronic state, with the spin free and the atoms held. The structures, the band edges, any change in a larger supercell and any hydrogen-like estimate are taken from the first calculation, so those aren't checked.", "levels_above_valence_band": {"(0/−1)": {"VASP_eV": 0.11, "dft_eV": 0.12, "difference_as_percent_of_the_gap": 0.7}}, "formation_energy_from_the_elements_in_mid_gap": {"VASP_eV": 0.55, "dft_eV": 0.57, "difference_as_percent": 4.4}, "search_by_charge": {"0": "It found no state more than 0.05 eV lower.", "−1": "It found no state more than 0.05 eV lower."}}}, "HSE06": {"method": {"name": "HSE06 supercell at one k-point, with the atoms relaxed from where r²SCAN+rVV10 left them after a search in PBEsol, and corrected for its size, with r²SCAN+rVV10's changes of energy in a larger supercell of 114 atoms at four k-points", "program": "Our DFT code, after the semilocal runs in VASP 6.6.1, with our own scripts for the search, the relaxations and the size correction", "known_error": "As it's run here, 22 levels of single acceptors were 0.12 eV from measured ones on average, or 29% of their mean depth. It gave no value for 2 more, which may be the harder ones. The tests of the method as it's run here weren't blind: the calculation, and our rules for which values count, were refined after results on those cases had been seen, though nothing was fitted to them."}, "values": {"host_band_gap_eV": 1.21, "stable_charges": [0, -1], "further_charges_may_be_stable": true, "transition_levels": [{"charges": "0/-1", "above_valence_band_eV": 0.23, "below_conduction_band_eV": 0.98, "doubt": "Its hole may be widely spread, which in so small a cell makes it too deep"}]}}, "DD-RSH-CAM": {"method": {"name": "DD-RSH-CAM supercell at one k-point, with the atoms relaxed from where r²SCAN+rVV10 left them after a search in PBEsol, and corrected for its size, with r²SCAN+rVV10's changes of energy in a larger supercell of 114 atoms at four k-points", "program": "Our DFT code, after the semilocal runs in VASP 6.6.1, with our own scripts for the search, the relaxations and the size correction", "known_error": "As it's run here, 20 levels of single acceptors were 0.53 eV from measured ones on average, or 122% of their mean depth, and mostly too deep. We count that as a miss. It gave no value for 4 more, which may be the harder ones. The tests of the method as it's run here weren't blind: the calculation, and our rules for which values count, were refined after results on those cases had been seen, though nothing was fitted to them."}, "values": {"host_band_gap_eV": 1.14, "stable_charges": [0, -1], "further_charges_may_be_stable": true, "transition_levels": [{"charges": "0/-1", "above_valence_band_eV": 0.25, "below_conduction_band_eV": 0.89, "doubt": "Its hole may be widely spread, which in so small a cell makes it too deep"}]}}}, "formation_energy_from_the_elements_in_mid_gap": {"about": "The guest comes from its element at 0 K, and any atom that it replaces returns to its own, so no compound limits their chemical potentials. The Fermi level is in the middle of HSE06's gap, and each method has its own lowest charge there. The elements have r²SCAN's structures and magnetic orders in each method, but for weak moments and moves worth under 0.05 eV, and any change that r²SCAN found in a larger supercell is added in each. Unless it's noted otherwise, the r²SCAN and rev-vdW-DF2 values are VASP's, shifted by our DFT code's difference from it on single points in r²SCAN. The HSE06 value comes from the same code and supercells as its levels, with no dispersion forces. The rev-vdW-DF2 value comes from single points in VASP on r²SCAN's structures and spins, at each charge within 0.5 eV of the lowest in r²SCAN. HSE06's and rev-vdW-DF2's formation energies haven't been checked against measurements.", "r²SCAN+rVV10": {"program": "VASP, shifted towards our DFT code", "charge": -1, "energy_eV": 0.57}, "HSE06": {"program": "our DFT code", "charge": -1, "energy_eV": 0.5, "by_charge_with_fermi_level_at_valence_band_top_eV": {"0": 0.88, "−1": 1.11}}, "rev-vdW-DF2": {"program": "VASP, shifted towards our DFT code", "charge": -1, "energy_eV": 0.5}, "agreement": {"on_the_sign": "they agree", "spread_eV": 0.07, "spread_as_percent_of_the_mean_size": 13}}, "explaining_quantities": {"about": "These are for the first supercell, and the charges that came out stable, except those whose energy is only an estimate. Each functional relaxes from the last one's structure, and stops once it's predicted to gain under 8 meV more (16 in r²SCAN, after its first step), so distances may be a few hundredths of an Å off its own minimum, or still the last one's. One k-point can split bonds that should be equal, by as much as 6% for a soft centre in a narrow gap, and so a splitting of that size doesn't show a real distortion. A guest's move off its site may be false too. Orbitals are Kohn–Sham ones at the supercell's one k-point, which misses the band edges, and count from that functional's own valence-band top with no correction for the cell's charge, so they aren't transition levels. The nearest atoms needn't all be bonded.", "host_band_edges_on_r²SCAN+rVV10's_structure_with_the_mean_potentials_aligned": {"r²SCAN+rVV10": {"valence_band_top_eV": 0.0, "conduction_band_bottom_eV": 0.86}, "HSE06": {"valence_band_top_eV": -0.25, "conduction_band_bottom_eV": 0.94}}, "host_static_permittivity_in_r²SCAN_principal_values": [8.9, 20.4, 20.4], "r²SCAN+rVV10": {"moments_and_shares": "within VASP's atomic spheres", "nearest_atoms_of_the_replaced_atom_Å": {"Mo": [2.71, 2.72, 2.72]}, "by_charge": {"0": {"nearest_atoms_Å": {"Mo": [2.52, 2.54, 2.54]}, "guest_off_its_site_Å": 0.13, "largest_move_of_a_host_atom_Å": 0.12, "the_cell's_moment_μB": 1, "moment_on_the_guest_μB": 0.08, "highest_filled_orbital": {"eV": 0.04, "percent_on_the_guest": 6}, "lowest_empty_orbital": {"eV": 0.2, "percent_on_the_guest": 9}}, "-1": {"no_atom_moved_in_this_functional": true, "nearest_atoms_Å": {"Mo": [2.56, 2.57, 2.58]}, "guest_off_its_site_Å": 0.16, "largest_move_of_a_host_atom_Å": 0.06, "the_cell's_moment_μB": 0, "highest_filled_orbital": {"eV": 0.14, "percent_on_the_guest": 8}, "lowest_empty_orbital": {"eV": 1.16, "percent_on_the_guest": 0}}}}, "HSE06": {"moments_and_shares": "Hirshfeld's and Voronoi's, in our DFT code", "nearest_atoms_of_the_replaced_atom_Å": {"Mo": [2.7, 2.71, 2.71]}, "by_charge": {"+1": {"is_settled": false, "nearest_atoms_Å": {"Mo": [2.48]}, "guest_off_its_site_Å": 0.13, "largest_move_of_a_host_atom_Å": 0.17, "the_cell's_moment_μB": 0, "highest_filled_orbital": {"eV": -0.25, "percent_on_the_guest": 1}, "lowest_empty_orbital": {"eV": 0.34, "percent_on_the_guest": 11}}, "0": {"nearest_atoms_Å": {"Mo": [2.52, 2.52]}, "guest_off_its_site_Å": 0.15, "largest_move_of_a_host_atom_Å": 0.11, "the_cell's_moment_μB": 1, "moment_on_the_guest_μB": 0.16, "highest_filled_orbital": {"eV": -0.01, "percent_on_the_guest": 8}, "lowest_empty_orbital": {"eV": 0.46, "percent_on_the_guest": 15}}, "-1": {"no_atom_moved_in_this_functional": true, "nearest_atoms_Å": {"Mo": [2.55, 2.56, 2.56]}, "guest_off_its_site_Å": 0.16, "largest_move_of_a_host_atom_Å": 0.06, "the_cell's_moment_μB": 0, "highest_filled_orbital": {"eV": 0.14, "percent_on_the_guest": 11}, "lowest_empty_orbital": {"eV": 1.51, "percent_on_the_guest": 0}}}}, "DD-RSH-CAM": {"moments_and_shares": "Hirshfeld's and Voronoi's, in our DFT code", "nearest_atoms_of_the_replaced_atom_Å": {"Mo": [2.7, 2.71, 2.71]}, "by_charge": {"+1": {"is_settled": false, "nearest_atoms_Å": {"Mo": [2.49, 2.51, 2.51]}, "guest_off_its_site_Å": 0.12, "largest_move_of_a_host_atom_Å": 0.17, "the_cell's_moment_μB": 0, "highest_filled_orbital": {"eV": -0.22, "percent_on_the_guest": 1}, "lowest_empty_orbital": {"eV": 0.39, "percent_on_the_guest": 11}}, "0": {"no_atom_moved_in_this_functional": true, "nearest_atoms_Å": {"Mo": [2.51, 2.53, 2.53]}, "guest_off_its_site_Å": 0.13, "largest_move_of_a_host_atom_Å": 0.12, "the_cell's_moment_μB": 1, "moment_on_the_guest_μB": 0.14, "highest_filled_orbital": {"eV": 0.03, "percent_on_the_guest": 8}, "lowest_empty_orbital": {"eV": 0.48, "percent_on_the_guest": 14}}, "-1": {"no_atom_moved_in_this_functional": true, "nearest_atoms_Å": {"Mo": [2.55, 2.56, 2.56]}, "guest_off_its_site_Å": 0.16, "largest_move_of_a_host_atom_Å": 0.06, "the_cell's_moment_μB": 0, "highest_filled_orbital": {"eV": 0.15, "percent_on_the_guest": 11}, "lowest_empty_orbital": {"eV": 1.46, "percent_on_the_guest": 0}}}}}, "structure": {"host": {"relaxed_in": "r²SCAN+rVV10", "relaxed_by": "our DFT code", "cell": {"a": 3.542, "c": 14.181}, "sites": [["Mo", "2c", "1/3", "2/3", 0.25], ["Te", "4f", "1/3", "2/3", 0.6235]], "starting_structure": "a measured one from the Crystallography Open Database"}, "defect_in_r²SCAN+rVV10": {"supercell_vectors_Å": [[10.627, 0.0, 0.0], [5.313, 9.203, 0.0], [0.0, 0.0, 14.181]], "the_16_nearest_atoms_from_the_guest_by_charge_Å": {"0": [["Mo", -1.72, -0.99, 1.56], ["Mo", 1.73, -0.99, 1.57], ["Mo", 0.01, 2.0, 1.57], ["Te", 0.0, 0.0, 3.42], ["Te", -3.51, 0.0, -0.22], ["Te", -1.75, 3.04, -0.22], ["Te", 1.76, 3.04, -0.22], ["Te", 1.76, -3.04, -0.22], ["Te", -1.76, -3.05, -0.22], ["Te", 3.52, 0.0, -0.22], ["Te", -1.74, -1.01, -3.62], ["Te", 0.02, 2.04, -3.62], ["Te", 1.78, -1.01, -3.62], ["Mo", -3.55, 2.06, 1.55], ["Mo", 0.01, -4.1, 1.55], ["Mo", 3.56, 2.06, 1.55]], "-1": [["Mo", -1.71, -0.99, 1.63], ["Mo", 1.73, -0.98, 1.64], ["Mo", 0.01, 1.99, 1.64], ["Te", 0.0, 0.0, 3.48], ["Te", -1.75, 3.04, -0.16], ["Te", 1.76, -3.03, -0.16], ["Te", -3.5, 0.0, -0.17], ["Te", -1.75, -3.03, -0.17], ["Te", 1.75, 3.04, -0.16], ["Te", 3.51, 0.0, -0.17], ["Te", -1.76, -1.02, -3.65], ["Te", 0.01, 2.04, -3.65], ["Te", 1.78, -1.02, -3.65], ["Mo", -3.54, 2.06, 1.62], ["Mo", 0.01, -4.09, 1.62], ["Mo", 3.56, 2.06, 1.62]]}}}, "notes": {"on all the methods": ["Charges from +1 to −1 were calculated, in a supercell of 54 atoms whose images lie 10.6 Å apart. There, at one mean-value k-point, away from Γ, VASP relaxed 23 defect structures with PBEsol, and then, with r²SCAN+rVV10, the best at each charge that the defect held. A relaxation stops, often at its first step in the second functional, once it is predicted to gain under 4 meV more in the first or 8 meV in the second (16 after its first step), and that gain is counted. One that runs out of steps may have up to 50 meV left. The size correction (after Kumagai and Oba) uses a static permittivity of 9 to 20 by axis. That correction takes the crystal as uniform, and served for the search's comparisons of sites, structures and spins in PBEsol and r²SCAN+rVV10, and for relaxation energies. For the formation energies and levels it was then replaced, in each functional and supercell, by a like correction for a Gaussian charge in a stack of dielectric slabs, one for each layer, with 0.5 Å of vacuum between them and the same overall permittivities. That includes a dipole across the nearest gap between layers, whose size was matched to the far atoms' potentials. None of the tests against measurements used the slabs. Of the structures in PBEsol, 12 began from random distortions, at charges of +1, 0 and −1. Where PBEsol left other forms near the best there, the lowest few were relaxed in r²SCAN+rVV10 too. That stage found no clearly lower state that is counted.", "Each layer's mean position in its plane was held, since in a supercell one defect can make whole layers slide, as it couldn't in a large crystal.", "Only the nearest neighbours are listed, so longer bonds may be left out.", "Every value leaves out spin–orbit coupling, which in r²SCAN+rVV10 hardly changes the host's gap.", "The host was relaxed with its symmetry kept. On a coarser k-mesh that both codes took, VASP's gap with the supercell's PAW files differs from our DFT code's in HSE06 by −0.004 eV (−0.3%), and in DD-RSH-CAM by +0.008 eV (+0.7%).", "DD-RSH-CAM's share of exact exchange comes from the electronic permittivity in r²SCAN, and wasn't made self-consistent. Fitted to the screening in the random-phase approximation on r²SCAN's bands, its inverse range is 1.32 Å⁻¹.", "The search can still miss a lower structure. In 91 settled defects of a random sample, twelve further random starting structures at each charge that they held lowered the least energy at some Fermi level by over 0.1 eV in 11, in r²SCAN's first supercell. The median of those falls was 0.4 eV (17% of the gap), and the largest 1.9 eV. Counting unstable charges too, 27 of 424 states fell by over 0.1 eV. This record's values include no such further random structures.", "To scale any error here, 0.1 eV is 8.4% of this crystal's gap in HSE06. The tests and other runs of ours that the methods' notes cite mostly used earlier builds of the programs."], "on r²SCAN+rVV10": ["Aligned by the mean electrostatic potential, HSE06's valence-band top lies 0.25 eV below r²SCAN+rVV10's, and its conduction-band bottom 0.08 eV above r²SCAN+rVV10's, whose gap is 0.86 eV with the supercell's settings. Unless it is said below, a deep level stays put while those edges move, so its depth changes by that edge's shift.", "With r²SCAN+rVV10, VASP also relaxed the states that are stable or nearly so in a larger supercell, of 114 atoms whose images lie 15.4 Å apart, and corrected them likewise. That changed their energies by +0.10 eV at +1, +0.04 eV at 0 and −0.01 eV at −1. In that cell they and the perfect crystal were last relaxed with four k-points in place of one, which by itself changed their energies by up to 0.01 eV, except that a state with a trapped or a widely spread carrier kept one, and takes that change from a state without it. The results include those changes, while the structures are the first cell's. Any other charge takes the change of the nearest one that was repeated. Counting from the valence-band top, the first cell alone gave (0/−1) at 0.16 eV.", "At a charge of 0 the hole has a wide orbital made of the band's own states, so that hole's energy is counted from the valence-band top, and moves with it from r²SCAN to HSE06.", "At a charge of −1, it has 3 Mo at 2.57 Å, where Te had 3 Mo at 2.72 Å. At a charge of 0, with one unpaired electron and 56% of the atoms' spin on five Mo and one As, it has 3 Mo at 2.53 Å, where Te had 3 Mo at 2.72 Å.", "These further numbers aren't settled. At a charge of 0 the search for a trapped hole found one that is bound by 0.17 eV, but only 13% of it lies on its leading atom. The distortion that traps the hole costs 0.11 eV, so that its light would peak at 0.91 eV.", "With the Fermi level at the valence-band top, the formation energy is 1.12 eV at a charge of +1. By these runs that charge is never stable, and in a larger cell the defect may not keep it.", "With the Fermi level less than 0.03 eV below the conduction-band bottom its energy is below zero, so it would form until it had pushed the Fermi level back.", "The level (0/−1) is probably shallow, since nearly all of its depth is the correction for the cell's size.", "The chemical potentials rest on energies at 0 K in r²SCAN+rVV10, by our DFT code, of the elements, the host and any competing phases, each relaxed within its symmetry and searched for lower magnetic states in small cells. Those phases were picked from lists of known and predicted crystals by earlier calculations and learned potentials' estimates, so one may have been missed. Unmeasured cells that seem to be only the host with a little of the guest weren't counted.", "The formation energy depends only on the difference between the two chemical potentials, and other pairs may give the same."], "on HSE06": ["Our DFT code then relaxed the perfect cell and three of the defect's structures in HSE06, on the same lattice but without dispersion forces. The perfect cell's atoms moved by up to 0.02 Å, which gained 0.13 eV, and the defect's structures were given the same moves beforehand. The valence-band top and the gap of 1.21 eV are HSE06's by our DFT code for the crystal's own cell, whose atoms were relaxed likewise, but on a k-mesh and with its symmetry kept. That widened the gap by 0.02 eV.", "A carrier is widely spread in the hybrid. In so small a cell such a hole's exchange with itself and the size correction tend to make its level too deep, and it may really be shallow. The levels beside a charge of +1 aren't settled.", "A charge of +1 isn't counted, since its last carriers are probably the band's own, which only so small a cell holds near the defect.", "At each structure's end our DFT code searched for a lower electronic state, with the net spin free. The atoms were held in that search, so it can miss a state that is lower only once they have moved. For the states that count it found none more than 0.03 eV lower.", "With r²SCAN+rVV10, VASP also relaxed the states that are stable or nearly so in a larger supercell, of 114 atoms whose images lie 15.4 Å apart, and corrected them likewise. That changed their energies by +0.10 eV at +1, +0.04 eV at 0 and −0.01 eV at −1. In that cell they and the perfect crystal were last relaxed with four k-points in place of one, which by itself changed their energies by up to 0.01 eV, except that a state with a trapped or a widely spread carrier kept one, and takes that change from a state without it. HSE06 wasn't run in that cell, and its energies at those charges are given the same changes. Any other charge takes the change of the nearest one that was repeated.", "As the Fermi level rises through the gap, the defect's charge seems to go from +1 to 0, then −1. (+1/0) isn't settled, and came out 0.04 eV above the valence-band top and 1.17 eV below the conduction-band bottom. (0/−1) lies 0.23 eV above the valence-band top and 0.98 eV below the conduction-band bottom.", "Counting from the valence-band top, the study from r²SCAN+rVV10's energies, in HSE06's gap of 1.19 eV on r²SCAN's structure, has (0/−1) at 0.11 eV.", "At a charge of −1, it has 3 Mo at 2.56 Å, where Te had 3 Mo at 2.71 Å. At a charge of 0, with one unpaired electron and 59% of the atoms' spin on five Mo and one As, it has 3 Mo at 2.52 Å, where Te had 3 Mo at 2.71 Å. At a charge of +1, it has 3 Mo at 2.50 Å, where Te had 3 Mo at 2.71 Å.", "The defect's own relaxation in HSE06 gained 0.02 eV at +1, 0.00 eV at 0 and 0.00 eV at −1. At a charge of +1 and 0 a carrier has a wide orbital, which in so small a cell gains up to 0.09 eV too much by exchange with itself, so it may be bound that much less.", "The following capture's numbers are only for information, and aren't settled, since a carrier has a wide orbital, which so small a cell confines. At a charge of 0 the defect can capture an electron from the conduction-band bottom, which frees 0.98 eV. The atoms then move, by 3.5 amu^½ Å in mass-weighted distance, and give 0.07 eV to phonons, so the emission peaks at 0.91 eV. They relax too little within the cell for the phonons' energy to be told from noise, but by a classical estimate the band is 0.14 eV wide at half its height at 300 K. As it came, that energy is 26 meV, for a Huang–Rhys factor of 2.7, which is only for information. The two states' parabolas cross 3.0 eV up, which is the classical barrier to capture without light. Any error in HSE06's gap passes into these energies."], "on DD-RSH-CAM": ["Our DFT code then relaxed the perfect cell and three of the defect's structures in DD-RSH-CAM, on the same lattice but without dispersion forces. The perfect cell's atoms moved by up to 0.02 Å, which gained 0.09 eV, and the defect's structures were given the same moves beforehand. The valence-band top and the gap of 1.14 eV are DD-RSH-CAM's by our DFT code for the crystal's own cell, whose atoms were relaxed likewise, but on a k-mesh and with its symmetry kept. That widened the gap by 0.01 eV. DD-RSH-CAM's share of exact exchange falls from 100% at short range to 6% at long range, which is the inverse of the crystal's electronic permittivity, and is half way between at 0.4 Å. Where a band edge is made of d levels whose shell isn't full, DD-RSH-CAM's gap can be far too wide: by 1 to 3 eV in the monoxides from MnO to NiO (Liu et al., 2020, J. Phys.: Condens. Matter 32, 015502). In our tests it is 0.7 eV too wide in TiO₂, whose shell is empty, and in LiCoO₂, whose cobalt has no moment, it is 6.5 eV where HSE06 gives 4.2.", "A carrier is widely spread in the hybrid. In so small a cell such a hole's exchange with itself and the size correction tend to make its level too deep, and it may really be shallow. The levels beside a charge of +1 aren't settled.", "A charge of +1 isn't counted, since its last carriers are probably the band's own, which only so small a cell holds near the defect.", "At each structure's end our DFT code searched for a lower electronic state, with the net spin free. The atoms were held in that search, so it can miss a state that is lower only once they have moved. For the states that count it found none more than 0.03 eV lower.", "With r²SCAN+rVV10, VASP also relaxed the states that are stable or nearly so in a larger supercell, of 114 atoms whose images lie 15.4 Å apart, and corrected them likewise. That changed their energies by +0.10 eV at +1, +0.04 eV at 0 and −0.01 eV at −1. In that cell they and the perfect crystal were last relaxed with four k-points in place of one, which by itself changed their energies by up to 0.01 eV, except that a state with a trapped or a widely spread carrier kept one, and takes that change from a state without it. DD-RSH-CAM wasn't run in that cell, and its energies at those charges are given the same changes. Any other charge takes the change of the nearest one that was repeated.", "As the Fermi level rises through the gap, the defect's charge seems to go from +1 to 0, then −1. (+1/0) isn't settled, and came out 0.08 eV above the valence-band top and 1.06 eV below the conduction-band bottom. (0/−1) lies 0.25 eV above the valence-band top and 0.89 eV below the conduction-band bottom.", "Counting from the valence-band top, the study from r²SCAN+rVV10's energies, in HSE06's gap of 1.2 eV, has (0/−1) at 0.11 eV. That puts (0/−1) 1.08 eV below HSE06's conduction-band bottom.", "At a charge of −1, it has 3 Mo at 2.56 Å, where Te had 3 Mo at 2.71 Å. At a charge of 0, with one unpaired electron and 56% of the atoms' spin on five Mo and one As, it has 3 Mo at 2.52 Å, where Te had 3 Mo at 2.71 Å. At a charge of +1, it has 3 Mo at 2.50 Å, where Te had 3 Mo at 2.71 Å.", "The defect's own relaxation in DD-RSH-CAM gained 0.02 eV at +1, 0.00 eV at 0 and 0.00 eV at −1. At a charge of +1 and 0 a carrier has a wide orbital, which in so small a cell gains up to 0.11 eV too much by exchange with itself, so it may be bound that much less.", "The following capture's numbers are only for information, and aren't settled, since a carrier has a wide orbital, which so small a cell confines. At a charge of 0 the defect can capture an electron from the conduction-band bottom, which frees 0.89 eV. The atoms then move, by 3.6 amu^½ Å in mass-weighted distance, and give 0.07 eV to phonons, so the emission peaks at 0.82 eV. They relax too little within the cell for the phonons' energy to be told from noise, but by a classical estimate the band is 0.14 eV wide at half its height at 300 K. As it came, that energy is 26 meV, for a Huang–Rhys factor of 2.6, which is only for information. The two states' parabolas cross 2.5 eV up, which is the classical barrier to capture without light. Any error in DD-RSH-CAM's gap passes into these energies."]}, "run_times": ["HSE06 single point, with a search for lower states, in our DFT code, 2 runs (54 atoms): 328 to 388 s each on 8 vCPUs (AMD EPYC).", "HSE06 relaxation, with a search for lower states, in our DFT code, 4 runs (54 atoms): 198 to 3,188 s each on 8 vCPUs (AMD EPYC, Intel Xeon).", "HSE06 band edges of the host in our DFT code (6 atoms): 5 s on 16 vCPUs (AMD EPYC).", "HSE06 relaxation of the host's own cell in our DFT code (6 atoms): 12 s on 8 vCPUs (AMD EPYC).", "HSE06 band edges of the host in our DFT code (6 atoms): 23 s on 8 vCPUs (Intel Xeon).", "DD-RSH-CAM single point, with a search for lower states, in our DFT code, 2 runs (54 atoms): 347 to 519 s each on 8 vCPUs (AMD EPYC, Intel Xeon).", "DD-RSH-CAM relaxation, with a search for lower states, in our DFT code, 4 runs (54 atoms): 305 to 1,800 s each on 8 vCPUs (AMD EPYC, Intel Xeon).", "DD-RSH-CAM band edges of the host in our DFT code (6 atoms): 8 s on 16 vCPUs (AMD EPYC).", "DD-RSH-CAM relaxation of the host's own cell in our DFT code (6 atoms): 12 s on 8 vCPUs (AMD EPYC).", "DD-RSH-CAM band edges of the host in our DFT code (6 atoms): 22 s on 8 vCPUs (Intel Xeon).", "HSE06 single point of a reference in our DFT code, 2 runs (2 to 3 atoms): 22 to 28 s each on 8 vCPUs (AMD EPYC).", "r²SCAN+rVV10 single point, with a search for lower states, in our DFT code, 3 runs (54 atoms): 171 to 448 s each on 8 vCPUs (AMD EPYC, Intel Xeon).", "r²SCAN+rVV10 single point of a reference in our DFT code, 2 runs (2 to 3 atoms): 7 to 18 s each on 8 vCPUs (Intel Xeon)."]}